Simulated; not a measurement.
{"formula": "K2ScCrSe4", "space_group": "P2/m", "property": "Bader charges", "method": {"name": "r²SCAN+rVV10, with Bader's analysis of the density", "program": "our DFT code", "known_error": "In our tests on over 100 crystals, our DFT code's and VASP's mean charges of an element differed by 0.01 e in the median, and by about 0.3 e at most, in perchlorates, where our DFT code's match a calculation with all the electrons."}, "notes": ["Sites are numbered by element in the order of the structure's list, and are given only where an element's atoms differ by 0.05 e or more.", "A Bader charge is not an oxidation state: in a salt it's usually smaller, and in an alloy it also counts how the atoms share the space.", "Our own script averages the atoms' charges, and gives any maximum of the density on a bond between two like atoms of a non-metal or metalloid to those atoms.", "The remaining notes are on the crystal's structure and ground state.", "Without a U, the gap in r²SCAN+rVV10 of a compound with moments on an open d shell can be several times too narrow.", "r²SCAN+rVV10 can choose the wrong magnetic order, or give one to a crystal that really has none."], "values": {"mean_charges_e": {"K": 0.78, "Sc": 1.82, "Cr": 1.31, "Se": -1.17}, "charges_of_unlike_sites_e": {"Se1": -1.22, "Se2": -1.13}, "mean_basin_volumes_Å3": {"K": 20.6, "Sc": 10.7, "Cr": 11.3, "Se": 33.1}}, "structure": {"cell": {"a": 6.728, "b": 3.896, "c": 7.798, "beta": 106.9}, "sites": [["K", "1a", 0, 0, 0], ["K", "1e", 0.5, 0.5, 0], ["Sc", "1f", 0, 0.5, 0.5], ["Cr", "1g", 0.5, 0, 0.5], ["Se", "2m", 0.2424, 0, 0.6943], ["Se", "2n", 0.2828, 0.5, 0.3132]], "relaxed_in": "r²SCAN+rVV10", "starting_structure": "a calculated one from the Alexandria database"}, "ground_state": {"method": "r²SCAN+rVV10", "program": "our DFT code", "energy_above_hull_meV_per_atom": 24, "magnetic_order": "antiferromagnetic"}, "run_times": {"this_property": ["Our DFT code, r²SCAN+rVV10 single point with Bader charges (16 atoms, 100 k-points, spin-polarised): 37 s on 16 vCPUs (Intel Xeon)."]}}